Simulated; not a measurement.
{"formula": "Ti6NbMn2", "space_group": "C2/m", "property": "optical response and colour of a metal", "method": {"name": "r²SCAN", "program": "dft", "known_error": "In our tests on 21 metals, its reflectance near 633 nm missed the measured one by 4 percentage points in the median, but by 19 to 28 in copper, TiN and AuAl₂, and in an earlier test by 38 in VN."}, "notes": ["The spectrum is that of independent particles, without local fields or spin–orbit coupling. The free electrons' damping isn't calculated, but taken as 0.1 eV. The transitions between bands are smeared by 0.1 eV, and their lifetimes, which would smooth peaks and dips, are left out.", "A reflectance is a flat surface's at normal incidence, and the colour is that of its mirror reflection in daylight. They and ε are means over polarisations. The film is free-standing and has that mean ε, and the sunlight is AM1.5G. The sphere is far smaller than the wavelength, and a value for a range is a mean over photon energy.", "The lowest plasmon is taken as the first energy at which ε₁ rises through zero with an ε₂ under 2, or under 5 if that zero is sharp. The strongest peak of energy loss can lie far higher. Over 8 eV ε₁ often grazes zero, so the plasmon can be many eV wide, and another zero could have counted. Its energy hasn't been tested against measurement."], "values": {"unscreened_plasma_energy_of_free_electrons_eV": 3.04, "least_unscreened_plasma_energy_over_polarisations_eV": 2.03, "polarisation_of_plasmon_and_onset": "in the direction in which the crystal conducts best", "lowest_plasmon_eV": 9.83, "interband_onset_eV": null, "reflectance_percent": {"450 nm": 58, "550 nm": 57, "633 nm": 58, "650 nm": 58}, "permittivity_at_633_nm": {"ε1": 3.4, "ε2": 30}, "interband_ε2": {"0.5 eV": 81, "0.75 eV": 48, "1 eV": 35, "1.25 eV": 31, "1.5 eV": 33, "2 eV": 29, "3 eV": 21, "5 eV": 9.7}, "colour_CIELAB": {"L*": 80, "a*": 1, "b*": -1, "C*": 1}, "sunlight_absorbed_by_an_opaque_piece_percent": 40, "daylight_through_a_10_nm_film_percent": 16, "width_of_hyperbolic_range_eV": 0.0, "absorption_of_a_small_sphere_in_water_um2_per_um3": {"400 to 700 nm": 10, "700 to 1350 nm": 4.1}, "mean_interband_ε2_from_800_to_2500_nm": 41}, "structure": {"cell": {"a": 10.107, "b": 3.042, "c": 9.53, "beta": 108}, "sites": [["Ti", "4i", 0.0182, 0, 0.3291], ["Ti", "4i", 0.3148, 0, 0.1236], ["Ti", "4i", 0.3152, 0, 0.4188], ["Nb", "2a", 0, 0, 0], ["Mn", "4i", 0.3408, 0, 0.7839]], "relaxed_in": "r²SCAN", "starting_structure": "a calculated one from the Alexandria database"}, "ground_state": {"method": "r²SCAN", "program": "dft", "energy_above_hull_meV_per_atom": 28, "magnetic_order": "none"}, "notes_on_the_results": {"notes": ["The free electrons' plasma energy is 3.04 eV (4.0 along b, 2.7 nearly perpendicular to the bc plane and 2.0 at 10° from c). The plasmon is given for light polarised in the direction in which the crystal conducts best. That polarisation's ε₁ first rises through zero at 1.04 eV, but with an ε₂ of 33 that is too damped to count as a plasmon. The lowest zero that is sharp, or has little loss, is the plasmon at 9.83 eV.", "Up to 8 eV, the mean ε₂ of the transitions between bands has a local peak of 4.0 at 7.4 eV. For light polarised in the direction in which the crystal conducts best, the ε₂ of the transitions between bands is already over 1 at 0.3 eV, the lowest energy that is looked at, so no onset is given. A clear window, in which it stays under 1 just above the plasmon, is looked for only where the plasmon lies under 5 eV.", "At 633 nm, depending on the polarisation, the reflectance runs from 56 to 60%, a contrast of 4 points.", "The absorption of a small sphere of it in water has no strong, clear peak between 0.5 and 5 eV, but rises to 42 μm² per μm³ by 5 eV. The sphere's plasmon needs ε₁ near −3.5 and a small ε₂.", "From 2.31 eV to 2.75 eV, ε₁ is negative for one polarisation and positive for another, and that is the widest of several such stretches. But to count as hyperbolic it has to be larger in size than ε₂ in both, and no such range is 0.05 eV wide. Within that stretch it comes nearest at 2.54 eV, where ε is −2.2 + 26i at 46° from c and 2.1 + 25i at 28° from a."]}, "run_times": {"this_property": ["r²SCAN single point with independent-particle optics (9 atoms, 480 k-points, 240-point k-mesh for the optics, 147 bands, k·p interpolation between the k-points): 3.2 min on 4 vCPUs (Intel Xeon)."]}}